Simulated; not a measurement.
{"formula": "YRh4Sn", "space_group": "F-43m", "property": "electric field gradients and quadrupole couplings", "method": {"name": "r²SCAN", "program": "dft", "known_error": "In our tests on 74 crystals, 83 quadrupole couplings of various elements lay typically 10% from the measured ones, and within 25% four times in five, though small ones can be far off."}, "notes": ["The gradients are for atoms at rest. Vzz is the tensor's principal value of largest size.", "Spin–orbit coupling is left out, which can move the gradients at and beside Sn. In our tests it moved some heavy elements' by next to nothing, and Bi's in Bi₂Se₃ by over half."], "values": {"sites": {"Y": {"Vzz_1e21_V_per_m2": 0.0}, "Rh": {"Vzz_1e21_V_per_m2": -1.61, "asymmetry": 0.0, "Vzz_axis": "along ⟨111⟩"}, "Sn": {"Vzz_1e21_V_per_m2": 0.0}}}, "structure": {"cell": {"a": 7.417}, "sites": [["Y", "4a", 0, 0, 0], ["Rh", "16e", 0.6239, 0.6239, 0.6239], ["Sn", "4c", 0.25, 0.25, 0.25]], "relaxed_in": "r²SCAN", "starting_structure": "a calculated one from the Alexandria database"}, "ground_state": {"method": "r²SCAN", "program": "dft", "energy_above_hull_meV_per_atom": 92, "magnetic_order": "none"}, "notes_on_the_results": {"notes": ["Among the atoms of Rh, Vzz lies along 4 different directions.", "By Löwdin's projections, Rh's d orbitals hold 8.33 electrons, and dxy + dx²−y² − (dxz + dyz)/2 − dz² is +0.23, with z along the axis of Vzz. These counts move charge from anions to cations, so they compare only between sites with like neighbours, and to about 0.03 electron. A positive imbalance makes Vzz more positive, but uneven p orbitals, which aren't counted, often outweigh it."]}, "run_times": {"this_property": ["r²SCAN single point with electric field gradients, 2 runs (6 atoms): 13 s (12×12×12 k-mesh) and 22 s (16×16×16 k-mesh) on 4 vCPUs (AMD EPYC).", "r²SCAN single point (6 atoms, 1,024 k-points): 12 s on 4 vCPUs (AMD EPYC).", "Together these used 3.1 vCPU-minutes."]}}